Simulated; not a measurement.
{"title": "A matched pair for the selective deposition of HfO₂: Hf(NMe₂)₄, with CF₃COOH as the inhibitor, on Cu(111) and on SiO₂", "precursor": "Hf(NMe₂)₄ [tetrakis(dimethylamido)hafnium]", "inhibitor": "CF₃COOH [trifluoroacetic acid]", "co-reactant": "H₂O [water]", "series": ["Selective deposition: Hf(NMe₂)₄ [tetrakis(dimethylamido)hafnium], after each inhibitor, on two surfaces. The first is bare Cu(111), and the second is amorphous SiO₂ with 4.1 OH per nm²"], "method": "Plane-wave PAW DFT, on periodic slabs. Learned potentials quenched any glass and proposed the poses and paths, and r²SCAN+rVV10 refined the lowest, so it gives the structures, bond lengths and charges. The other functionals' energies are single points on those structures, with hybrids only where the slab has a gap. A lower pose or path may exist, and only a few sorts of first reaction were searched. On a layer those were up to three sorts at what is left of the surface, and one attack on the inhibitor.", "known_errors": "Such calculations failed our test of whether they predict a measured selectivity. A kinetic rule, which we fixed beforehand, turned their energies into a call of growth on one surface, on the other, or with no selectivity. It was right for 22 of 50 published cases (44%), where always saying “no selectivity” is right for 25. Of the 25 selective cases it got 6 and had 3 backwards, and it called 9 of the other 25 selective. Where all the functionals agreed it was right for 19 of 38. On 24 further cases it got 11, as does that same guess. This tests the slabs, the energies and that rule together, and says nothing of any one energy's accuracy. The simpler comparisons of rates that are given here weren't tested themselves, and neither they nor the methods' agreement should be read as a forecast of whether or where a film grows. Each surface is one small, ideal patch, which is taken to stay as it is. A rate is that of the most reactive site that was found, however scarce, so a face with few such sites can seem as reactive as one with many. Steps, grain boundaries, dirt, later reactions, the precursor's decomposition in the gas and the growth of nuclei are left out, so a ratio of first steps' rates isn't a film's selectivity. This method's transition states missed our check against measurements: r²SCAN+rVV10 put 18 of 19, mostly of small molecules on silicon and metals, lower against the gas than experiments do, and was off by 0.38 eV on average (76% of their mean size, or 3.7 decades in a rate at 250 °C), and rev-vdW-DF2 by 0.30 eV (59%). A second check judged r²SCAN+rVV10's mean errors by pass marks that we fixed beforehand. Its measurements are mostly of small molecules, and its desorptions mostly of weakly bound ones, near 200 K. The 55 free-energy barriers to desorption from metals were 22% off, mostly too high, which passes, but is no better than guessing one value for all (rev-vdW-DF2 was 30% off, mostly too low, and misses). Without Au and Ag r²SCAN+rVV10's error is 32%, which would miss. The 31 on bare oxides and graphite were 18% off, which passes (rev-vdW-DF2 was 29% off, and misses). The 20 prefactors of desorption were 1.5 decades off, mostly too high, which only just passes, but is no better than guessing one value for all. The 16 free-energy barriers to a first reaction on metals were 26% off, mostly too low, which misses (rev-vdW-DF2 was 26% off, mostly too low, and misses). The 14 free-energy barriers to a layer's decomposition on metals were 51% off, mostly too high, which misses, and is no better than guessing one value for all (rev-vdW-DF2 was 50% off, and misses). The worst was four times too high, in a perfect layer that left its fragments no free site, and 3 more layers gave no value. The 10 chances that a precursor reacts at a collision were 4.2 decades off, too high in 8, which misses, and is no better than guessing one value for all (rev-vdW-DF2 was 4.0 decades off, too high in 8, and misses). About half of those references are our estimates from the dose that saturates a face, whereas the calculation is for its best site. The 12 chances that H₂ or CH₄ reacts at a collision with a metal were 1.6 decades off, too high in 12, which passes (rev-vdW-DF2 was 1.0 decades off, too high in 10, and passes). The 43 full layers' densities were 27% off, which misses. On metals the outcome was right for 42 of 43 molecules that react on heating, and 18 of 27 that leave whole, which misses. Another 5 of its slowest cases hadn't ended. No rate was checked for a precursor of Mo, Ru or Hf, on a native oxide, or for any precursor on a layer. The SiO₂ slab isn't in its lowest form. The values here count from the slab as it was prepared, unless they say otherwise.", "definitions": "Energies are electronic ones, in eV, with no zero-point term. A binding energy, a top and a reaction energy count from the surface and the molecule apart, and are negative where they lie lower. A reaction's top is its highest saddle, or what stands in for one, and its products may lie higher still. Its barrier is that top above the whole molecule's bound state, as it's given. No barrier was searched between that state and the gas or a path's start, so the desorption barrier is taken as the binding's size. A reaction's values are those of the site where its path was followed, and its product may lie lower at another. A table of the fastest reaction's rates takes each method's own fastest at each temperature. But on a layer each reaction's way in from the gas was followed too, and gives the top where it's the harder step. A layer's loss counts from the intact layer, with any co-reactant apart. It's that of one of the better-held molecules, so a weaker one may go sooner, and the last ones later. A method that has no value for it is given r²SCAN+rVV10's in the fates. Those and the uptakes are a freshly dosed layer's, before any co-reactant. A star marks what is bound to the surface, and ·H a molecule or ligand that has taken up a hydrogen.", "rates": {"about": "Rates are by transition-state theory, from each named method's energies on r²SCAN+rVV10's structures, with a value for each temperature. The spread is the range of the methods' logarithms. rev-vdW-DF2 and optB88-vdW are close kin, so their agreement shows little. Gases are ideal, with their translation, rigid rotation, symmetry number and spin. Calculated vibrations are r²SCAN+rVV10's harmonic ones, of the whole molecule and of the surface's light atoms that it engages. A small imaginary one counts as real, and any under 50 cm⁻¹ is raised to that. Estimated vibrations come from a rule of ours, which turns a gas's rigid motions into soft vibrations and is fitted to calculated ones, so their prefactors are only typical ones. On 919 calculated states, most of them outside that fit, it misses the free energy's thermal part by 12% on average (about 13-fold in a rate at 280 °C), and by far more with bulky ligands, so it's shifted to match a like calculated state where there is one. For a bulky precursor that is bonded or reacting on an insulator's layer, that shift instead comes from fits of ours to how tightly its structure is held, made on about 4,000 calculated states. With each face left out in turn, they miss those states' thermal part by 5% on average (about threefold in a rate at 250 °C). They're less sure in the most crowded states, and at a top that is no saddle. On a conductor's layer the same fits are used, and are less sure, since they were made on insulators. They're corrected there by half of their mean miss on the clean face, for that precursor or else for others. Every site is taken to cover 0.2 nm², to match the calculated one, to ignore its neighbours and to trap each molecule that strikes it while it's empty. Desorption follows from that by detailed balance. “At once” marks a constant over kT/h, about 10¹³ s⁻¹, where this theory fails and no spread is given. A reaction's rate is how fast an unreacted site is converted for good, if that were its only reaction. A product can fall back until its by-product leaves, or until a further step uses it up, which is assumed to take a second. Only the time that a site spends unreacted is counted, so a rate can exceed that step's. A layer's group that leaves as a molecule counts as lost only once it's in the gas. An H atom that splits off an arriving molecule on a metal is assumed not to return. The rate includes the wait for a molecule, so it can't exceed the collisions, and methods that all reach that limit may still differ on the barrier. Tunnelling, other conformers and a weakly bound molecule's free gliding are left out, so the spread isn't the whole error. These are single steps on an ideal face, and not rates of growth.", "celsius": [150, 250, 350], "pressures_Pa": {"precursor": 10, "inhibitor": 100, "co-reactant": 100}}, "surfaces": {"Cu(111)": {"is": "bare Cu(111)", "work_function_eV": {"r²SCAN+rVV10": 4.93}}, "SiO₂": {"is": "amorphous SiO₂ with 4.1 OH per nm²", "note": "This is one patch of 1.5 nm² of one glass, whose sites differ from each other and from other patches'. It has strained small rings, and hollows about 5 Å deep.", "slab's_band_edges_from_the_vacuum_eV": {"r²SCAN+rVV10": {"highest_filled": -8.15, "lowest_empty": -1.93}, "HSE06-D3(BJ)": {"highest_filled": -9.09, "lowest_empty": -1.75}}}}, "precursor_on_the_clean_surfaces": {"Cu(111)": "It isn't given here.", "SiO₂": "It isn't given here."}, "inhibitor_on_the_clean_surfaces": {"Cu(111)": {"cell": "0.88 nm², 64 atoms before the gas, 4×4 k-points and 570 eV", "whole_molecule": {"held_by": "1 bond between its O and the face's Cu", "shortest_distances_Å": {"its O to the face's Cu": 2.14}, "its_most_stretched_bond": "O–H, by 3%", "bader_charge_of_the_bound_molecule_e": -0.07, "binding_energy_eV": {"r²SCAN+rVV10": -0.59, "rev-vdW-DF2": -0.4, "optB88-vdW": -0.46, "spread": "0.19 eV (32%)"}, "vibrations": "calculated", "desorption": {"log10_prefactor_per_second_at_250_C": 16.8, "log10_rate_constant_per_second": {"r²SCAN+rVV10": [10.7, 11.9, 12.7], "rev-vdW-DF2": ["at once", "at once", "at once"], "optB88-vdW": [12.2, "at once", "at once"]}}}, "fastest_reaction_by_r²SCAN+rVV10_at_250_C": {"equation": "CF₃COOH → O₂CCF₃* + H*", "doubts": ["Some of these results are doubtful; see the notes after them."], "sort": "scission of its O–H bond", "lengths_at_its_top_Å": {"O–H, parting": 1.45}, "bader_charge_of_the_gas's_atoms_at_its_end_e": -1.01, "vibrations": "calculated", "log10_prefactor_per_second_at_250_C": 13.0, "notes_on_the_results": {"doubts": ["By r²SCAN+rVV10 at 250 °C its H could return within a second, so its rate holds only if that H is carried off."]}}}, "SiO₂": {"cell": "1.45 nm², 101 atoms before the gas, 1×1 k-points and 570 eV", "whole_molecule": {"held_by": "1 hydrogen bond between its H and the face's O and 1 hydrogen bond between its O and the face's H", "shortest_distances_Å": {"its H to the face's O": 1.69, "its O to the face's H": 1.75}, "its_most_stretched_bond": "O–H, by 3%", "bader_charge_of_the_bound_molecule_e": -0.03, "binding_energy_eV": {"r²SCAN+rVV10": -1.03, "rev-vdW-DF2": -0.92, "optB88-vdW": -1.11, "HSE06-D3(BJ)": -0.98, "ωB97M-V": -0.98, "spread": "0.19 eV (18%)"}, "vibrations": "calculated", "desorption": {"log10_prefactor_per_second_at_250_C": 17.8, "log10_rate_constant_per_second": {"r²SCAN+rVV10": [6.7, 8.9, 10.3], "rev-vdW-DF2": [8.0, 9.9, 11.1], "optB88-vdW": [5.7, 8.0, 9.6], "HSE06-D3(BJ)": [7.4, 9.4, 10.7], "ωB97M-V": [7.3, 9.3, 10.7], "spread": [2.3, 1.9, 1.5]}}}, "fastest_reaction_by_r²SCAN+rVV10_at_250_C": {"equation": "OH* + CF₃COOH → O₂CCF₃* + H₂O", "sort": "condensation of its O–H with the face's O–H group", "lengths_at_its_top_Å": {"O–H, parting": 1.35, "Si–O, parting": 1.81, "H–O, forming": 1.08, "Si–O, forming": 1.92}, "reaction_energy_with_the_by_product_in_the_gas_eV": {"r²SCAN+rVV10": 0.11, "rev-vdW-DF2": 0.14, "optB88-vdW": 0.03, "HSE06-D3(BJ)": 0.11, "ωB97M-V": 0.08, "spread": "0.11 eV (100%)"}, "the_same_with_the_product_settled_to_a_lower_form_which_the_rates_do_not_use_eV": {"r²SCAN+rVV10": -0.07, "rev-vdW-DF2": -0.05, "optB88-vdW": -0.14, "HSE06-D3(BJ)": -0.09, "ωB97M-V": -0.08, "spread": "0.09 eV"}, "desorption_barrier_of_the_by_product_eV": {"r²SCAN+rVV10": 0.67, "rev-vdW-DF2": 0.6, "optB88-vdW": 0.65, "HSE06-D3(BJ)": 0.63, "ωB97M-V": 0.59, "spread": "0.08 eV (12%)"}, "vibrations": "calculated", "log10_prefactor_per_second_at_250_C": 11.6}, "other_reactions": [{"equation": "CF₃COOH → O₂CCF₃* + H*, opening one of the face's Si–O bonds", "doubts": ["Some of these results are doubtful; see the notes after them."], "notes_on_the_results": {"doubts": ["At 250 °C its product mostly falls back.", "A path with a saddle 0.30 eV lower was passed over, for its poorer product or its other stages.", "Its reaction energy is that of a lower form of the product, to which no way was calculated."]}}]}}, "inhibitor_layers": {"Cu(111)": {"form": "a layer of C₂O₂F₃ from CF₃COOH, held by O–Cu bonds (CF₃COOH → C₂O₂F₃* + ½ H₂)", "molecules_in_the_cell": 9, "molecules_per_nm2": 6.1, "height_Å": 4.6, "bonds_to_the_face": {"O–Cu": {"for_each_molecule": 2.4, "mean_Å": 2.04}}, "share_of_the_face_hidden_from_above": 1.0, "widest_opening_from_above_Å": 0.1, "widest_opening_with_one_missing_Å": 2.9, "energy_of_adding_the_first_eV": {"r²SCAN+rVV10": -0.92, "rev-vdW-DF2": -0.62, "optB88-vdW": -0.74, "spread": "0.30 eV (33%)"}, "loss_by_heat": {"equation": "C₂F₃O₂* → C₂F₃O* + O*", "doubts": ["An acid's layer on a metal may also decompose by C–F scission, which wasn't searched, and so may go far sooner than this.", "Some of these results are doubtful; see the notes after them."], "reaction_energy_eV": {"r²SCAN+rVV10": 1.88, "rev-vdW-DF2": 1.94, "optB88-vdW": 1.96, "spread": "0.08 eV (4%)"}, "vibrations": "calculated and estimated", "log10_rate_of_crossing_its_top_per_molecule_per_second": {"r²SCAN+rVV10": [-13.5, -8.4, -5.0], "rev-vdW-DF2": [-13.5, -8.4, -4.9], "optB88-vdW": [-14.0, -8.8, -5.2], "spread": [0.5, 0.4, 0.3]}, "notes_on_the_results": {"doubts": ["By r²SCAN+rVV10 at 250 °C its product mostly falls back, so its rate of crossing is an upper limit on its decomposing by this path.", "In C₂F₃O₂* → C₂F₃O* + O* nothing was followed to the gas. Its products lie where the path ended, which may be far above their lowest places. So the molecule may decompose nearly as fast as it crosses that top."]}}, "loss_by_H₂O": {"equation": "C₂F₃O₂* + H₂O → CF₃COOH + OH*", "doubts": ["Some of these results are doubtful; see the notes after them."], "reaction_energy_with_the_by_product_in_the_gas_eV": {"r²SCAN+rVV10": 0.69, "rev-vdW-DF2": 0.42, "optB88-vdW": 0.67, "spread": "0.27 eV (39%)"}, "vibrations": "calculated", "log10_rate_per_molecule_per_second": {"r²SCAN+rVV10": [-0.5, 1.1, 2.0], "rev-vdW-DF2": [1.2, 1.3, 1.4], "optB88-vdW": [-0.2, 1.1, 1.6], "spread": [1.7, 0.2, 0.6]}, "notes_on_the_results": {"doubts": ["This is of H₂O's binding. The face has rearranged under the bound molecule, in that 3 of its Cu–O bonds parted. The binding includes that, and no barrier to it was searched for."]}}}, "SiO₂": {"form": "a layer of C₂O₂F₃ from CF₃COOH, held by O–Si bonds, in place of some of the face's OH (CF₃COOH + OH* → C₂O₂F₃* + H₂O)", "molecules_in_the_cell": 5, "molecules_per_nm2": 3.4, "height_Å": 2.2, "bonds_to_the_face": {"O–Si": {"for_each_molecule": 1.0, "mean_Å": 1.66}}, "hydrogen_bonds": {"the face's O–H to its O": {"for_each_molecule": 0.2, "mean_Å": 1.77}}, "share_of_the_face_hidden_from_above": 0.7, "widest_opening_from_above_Å": 3.2, "widest_opening_with_one_missing_Å": 4.5, "face's_protons_left_in_the_cell": {"O–H": 1}, "energy_of_adding_the_first_eV": {"r²SCAN+rVV10": -0.07, "rev-vdW-DF2": -0.05, "optB88-vdW": -0.14, "HSE06-D3(BJ)": -0.09, "ωB97M-V": -0.08, "spread": "0.09 eV"}, "loss_by_heat": {"equation": "C₂F₃O₂* + H* → CF₃COOH", "doubts": ["Some of these results are doubtful; see the notes after them."], "reaction_energy_with_the_by_product_in_the_gas_eV": {"r²SCAN+rVV10": 1.47, "rev-vdW-DF2": 1.15, "optB88-vdW": 1.31, "HSE06-D3(BJ)": 1.39, "ωB97M-V": 1.44, "spread": "0.32 eV (22%)"}, "vibrations": "calculated", "log10_rate_per_molecule_per_second": {"rev-vdW-DF2": [5.5, 7.8, 8.8], "optB88-vdW": [3.5, 6.3, 8.0], "HSE06-D3(BJ)": [2.6, 5.5, 7.2], "ωB97M-V": [2.0, 5.0, 6.7]}, "notes_on_the_results": {"doubts": ["Another proposed path, which might be lower, came to nothing in DFT.", "The step C₂F₃O₂* + H* → CF₃COOH uses up a cell's 1 remaining acidic H, so by itself it can take at most 1 of its 5 molecules, and only thins the layer.", "The layer is crowded, in that its weakest molecule gains 0.3 eV less than a lone one in r²SCAN+rVV10. Any one molecule's loss can relieve that, so a fast loss may only thin the layer."]}}, "loss_by_H₂O": {"equation": "C₂F₃O₂* + H₂O → CF₃COOH + OH*", "doubts": ["Where a top has no imaginary vibration, its softest one is taken as the reaction's.", "Some of these results are doubtful; see the notes after them."], "reaction_energy_with_the_by_product_in_the_gas_eV": {"r²SCAN+rVV10": 0.01, "rev-vdW-DF2": -0.06, "optB88-vdW": 0.14, "HSE06-D3(BJ)": -0.09, "ωB97M-V": 0.06, "spread": "0.23 eV"}, "vibrations": "calculated", "log10_rate_per_molecule_per_second": {"r²SCAN+rVV10": [-1.8, -1.3, -1.0], "rev-vdW-DF2": [-2.2, -1.7, -1.3], "optB88-vdW": [-2.0, -1.5, -1.2], "HSE06-D3(BJ)": [-3.1, -2.4, -1.9], "ωB97M-V": [-3.4, -2.7, -2.2], "spread": [1.6, 1.4, 1.2]}, "notes_on_the_results": {"doubts": ["Its top has no imaginary vibration among the atoms that were moved, so it's very flat, or needs more of the face to move.", "The layer is crowded, in that its weakest molecule gains 0.3 eV less than a lone one in r²SCAN+rVV10. Any one molecule's loss can relieve that, so a fast loss may only thin the layer."]}}}}, "precursor_on_a_full_layer": {"Cu(111)": {"cell": "1.48 nm², with 171 atoms in the slab and its layer, 2×2 k-points and a cutoff of 570 eV", "doubts": ["Some of these results are doubtful; see the notes after them."], "whole_molecule": {"held_by": "the charge that it has traded with the surface, with no bond or hydrogen bond, going by distances", "shortest_distances_Å": {"its H to an inhibitor's F": 2.31}, "height_of_its_Hf_above_the_undisturbed_layer's_highest_heavy_atom_Å": 3.5, "bader_charge_of_the_bound_molecule_e": 0.5, "binding_energy_eV": {"r²SCAN+rVV10": -1.01, "rev-vdW-DF2": -0.95, "optB88-vdW": -1.33, "spread": "0.38 eV (38%)"}, "vibrations": "estimated", "desorption": {"log10_prefactor_per_second_at_250_C": 19.1, "log10_rate_constant_per_second": {"r²SCAN+rVV10": [8.4, 10.5, 11.9], "rev-vdW-DF2": [9.1, 11.0, 12.3], "optB88-vdW": [4.6, 7.4, 9.2], "spread": [4.5, 3.6, 3.1]}}}, "fastest_reaction_by_r²SCAN+rVV10_at_250_C": {"equation": "Hf(NMe₂)₄ → C₈H₂₃HfN₄* + H*, by C–H scission", "doubts": ["Its way in between the inhibitors wasn't followed all the way from the gas, and may have a higher point.", "Some of these results are doubtful; see the notes after them."], "sort": "scission of one of its C–H bonds", "lengths_at_its_top_Å": {"C–H, parting": 1.6}, "reaction_energy_eV": {"r²SCAN+rVV10": 0.14, "rev-vdW-DF2": 0.13, "optB88-vdW": -0.38, "spread": "0.52 eV (371%)"}, "vibrations": "estimated", "log10_prefactor_per_second_at_250_C": 11.2, "notes_on_the_results": {"doubts": ["Its saddle wasn't followed down to the reactants and the products.", "Its product has a HfC₈H₂₃N₄ with no bond to the face or the layer. Whether that would stay wasn't calculated.", "The search moved inhibitors by up to 2.9 Å across the face, and the energies include that. No barrier to those moves was calculated, so the layer may block more than this shows.", "The search drew one of the face's own Cu atoms 2.2 Å up, and the energies include that. No barrier to that was calculated."]}}, "notes_on_the_results": {"doubts": ["The bound precursor is partly or wholly an ion, with no bond to the face or the layer. Such ions repel, so this binding holds only for about one to a cell, and doesn't show that they would fill the sites. No hybrid checked that transfer of charge, which semilocal functionals tend to overstate."]}}, "SiO₂": {"note": "These take the layer as given, though r²SCAN+rVV10 doesn't show it to stay at 150 or 250 or 350 °C.", "cell": "1.45 nm², with 126 atoms in the slab and its layer, 1×1 k-points and a cutoff of 570 eV", "whole_molecule": {"held_by": "bonding of its Hf to an inhibitor's O", "shortest_distances_Å": {"its Hf to an inhibitor's O": 2.62}, "height_of_its_Hf_above_the_undisturbed_layer's_highest_heavy_atom_Å": 0.1, "bader_charge_of_the_bound_molecule_e": 0.11, "binding_energy_eV": {"r²SCAN+rVV10": -0.67, "rev-vdW-DF2": -0.37, "optB88-vdW": -0.82, "HSE06-D3(BJ)": -0.36, "ωB97M-V": -0.68, "spread": "0.46 eV (69%)"}, "vibrations": "estimated", "desorption": {"log10_rate_constant_per_second": {"r²SCAN+rVV10": ["at once", "at once", "at once"], "rev-vdW-DF2": ["at once", "at once", "at once"], "optB88-vdW": [12.3, "at once", "at once"], "HSE06-D3(BJ)": ["at once", "at once", "at once"], "ωB97M-V": ["at once", "at once", "at once"]}}}}}, "precursor_on_a_layer_with_one_molecule_missing": {"Cu(111)": {"cell": "1.48 nm², with 164 atoms in the slab and its layer, 2×2 k-points and a cutoff of 570 eV", "not_searched": ["No further reaction was searched, since in the learned potential the precursor reacts freely with the face itself."], "whole_molecule": {"held_by": "bonding of its Hf to an inhibitor's F", "shortest_distances_Å": {"its Hf to an inhibitor's F": 2.56}, "height_of_its_Hf_above_the_undisturbed_layer's_highest_heavy_atom_Å": 1.3, "bader_charge_of_the_bound_molecule_e": 0.66, "binding_energy_eV": {"r²SCAN+rVV10": -1.19, "rev-vdW-DF2": -0.8, "optB88-vdW": -1.37, "spread": "0.57 eV (48%)"}, "vibrations": "estimated", "desorption": {"log10_prefactor_per_second_at_250_C": 21.6, "log10_rate_constant_per_second": {"r²SCAN+rVV10": [7.8, 10.4, 12.2], "rev-vdW-DF2": [12.5, "at once", "at once"], "optB88-vdW": [5.6, 8.7, 10.8], "spread": [6.9, null, null]}}}, "fastest_reaction_by_r²SCAN+rVV10_at_250_C": {"equation": "Hf(NMe₂)₄ → C₈H₂₃HfN₄* + H*, by C–H scission", "doubts": ["Some of these results are doubtful; see the notes after them."], "sort": "scission of one of its C–H bonds", "lengths_at_its_top_Å": {"C–H, parting": 1.66}, "reaction_energy_eV": {"r²SCAN+rVV10": -1.55, "rev-vdW-DF2": -1.26, "optB88-vdW": -1.77, "spread": "0.51 eV (33%)"}, "vibrations": "estimated", "log10_prefactor_per_second_at_250_C": 13.1, "notes_on_the_results": {"doubts": ["By r²SCAN+rVV10 at 250 °C its H could return within a second, so its rate holds only if that H is carried off."]}}}, "SiO₂": {"note": "These take the layer as given, though r²SCAN+rVV10 doesn't show it to stay at 150 or 250 or 350 °C.", "cell": "1.45 nm², with 121 atoms in the slab and its layer, 1×1 k-points and a cutoff of 570 eV", "whole_molecule": {"held_by": "no bond or hydrogen bond, going by distances", "shortest_distances_Å": {"its H to an inhibitor's F": 2.39}, "height_of_its_Hf_above_the_undisturbed_layer's_highest_heavy_atom_Å": 0.0, "bader_charge_of_the_bound_molecule_e": 0.05, "binding_energy_eV": {"r²SCAN+rVV10": -0.7, "rev-vdW-DF2": -0.59, "optB88-vdW": -1.0, "HSE06-D3(BJ)": -0.68, "spread": "0.41 eV (59%)"}, "vibrations": "estimated", "desorption": {"log10_rate_constant_per_second": {"r²SCAN+rVV10": [12.1, "at once", "at once"], "rev-vdW-DF2": ["at once", "at once", "at once"], "optB88-vdW": [8.6, 10.6, 11.9], "HSE06-D3(BJ)": [12.3, "at once", "at once"]}}}}}, "comparison": {"about": "These are calculated steps on ideal slabs, and no forecast of whether or where a film grows, even where the methods agree. A rule that we built on such steps called 22 of 50 published cases of selective deposition rightly (44%), where always saying “no selectivity” gets 25. What follows comes from the same states as the rates above. The precursor's uptake is how often an empty site gains it for at least a second. Where the bound molecule stays that long, every collision is assumed to count, less any that a calculated saddle before that state turns back. Otherwise it's the collisions times the chance of its likeliest reaction that leaves its central atom there. It has a range where a product can fall back or carry that atom off, or where the whole molecule, if it ignored its neighbours, would fill most sites but leaves within a second, as the further step that uses that state up takes a second or no time. Where r²SCAN+rVV10 has a by-product leave within that second, its calculated exit is the further step, and gives no range. By our own criterion the inhibitor stays where a lone molecule takes the layer's form within 100 s at 100 Pa, and then can't return to the gas within a second. A form that loses an H to a metal, or an acidic one to a bare metallic nitride's N or a metal's adsorbed O (whose hop to the metal is assumed), stays instead unless it's over 0.2 eV uphill in free energy, with that H adsorbed or gone as H₂ at 0.1 Pa, and always where we lack the H's energy. The layer is then taken to be complete, unless heat removes one of its molecules, or takes one over the top of a scission on a metal (other than a β hydrogen's), within a second, which may only thin it, and the precursor then has no rate. Nor has it where a form that wouldn't last crosses such a top, or loses one of two fragments other than H, sooner than it returns to the gas. Otherwise, where no form stays the surface is taken to be clean, though a few molecules may still break there, and where only another form does, whose layer wasn't calculated, the precursor has no rate. A layer is full by our own cut-off on what a further molecule gains, and a missing molecule's site is as it was before the inhibitor came. Further bonds, cross-links and reactions of a molecule's leftover ligands are left out, and only a few sorts of loss were searched. A form that has given off a by-product is assumed not to return, though on a hydroxylated oxide it might, by taking a neighbouring OH's proton.", "the_inhibitor's_fate": {"Cu(111)": {"note": "These leave out a possible way of decomposing, which wasn't searched.", "r²SCAN+rVV10": ["stays", "stays", "stays"], "rev-vdW-DF2": ["stays", "stays but may not fill its layer", "stays but may not fill its layer"], "optB88-vdW": ["stays", "stays", "stays"]}, "SiO₂": {"r²SCAN+rVV10": ["reacts too slowly to stay", "reacts too slowly to stay", "is thinned by heat"], "rev-vdW-DF2": ["reacts too slowly to stay", "reacts too slowly to stay", "reacts too slowly to stay"], "optB88-vdW": ["reacts too slowly to stay", "is thinned by heat", "is thinned by heat"], "HSE06-D3(BJ)": ["reacts too slowly to stay", "reacts too slowly to stay", "reacts too slowly to stay"], "ωB97M-V": ["reacts too slowly to stay", "reacts too slowly to stay", "reacts too slowly to stay"]}}, "at_250_C": {"the inhibitor": "By r²SCAN+rVV10, on Cu(111) the inhibitor stays, and on SiO₂ it reacts too slowly to stay. On Cu(111) the layer's form lasts only if the H that it loses is carried off. On Cu(111) H₂O removes a better-held molecule of the layer in about 10^-1 s (C₂F₃O₂* + H₂O → CF₃COOH + OH*, +0.7 eV). What that leaves can differ from the calculated gap. On Cu(111) the layer may decompose far sooner than calculated, by a scission that wasn't searched. On SiO₂ the inhibitor would react in about 10^2.0 s, so a longer dose or a slightly lower barrier would leave some of it. By optB88-vdW, on SiO₂ it is thinned by heat."}}, "run_times": {"about": "Measured hours of all the calculations that this pair draws on, most of which other records share. A card is a GPU.", "programs": ["dft", "dft", "PET-MAD-S 1.6.0", "dft-python", "simple-dftd3 1.7"], "r²SCAN+rVV10": {"core_hours": 1690.91}, "rev-vdW-DF2": {"core_hours": 285.01}, "optB88-vdW": {"core_hours": 268.56}, "HSE06-D3(BJ)": {"core_hours": 68.14, "card_hours": 0.05}, "ωB97M-V": {"core_hours": 157.19, "card_hours": 0.08}, "searches, and other runs": {"core_hours": 1001.2, "card_hours": 0.26}}}